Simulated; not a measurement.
{"formula": "RuAsTe", "space_group": "P2_1/c", "property": "band gap", "method": {"name": "HSE06, without phonons or spin–orbit coupling, but for the values that name the coupling", "program": "dft"}, "notes": ["The change that spin–orbit coupling makes to the gap is from HSE06 made self-consistent with it.", "Coordinates of k are in the reciprocal axes of the conventional cell."], "values": {"band_gap_eV": 1.64, "gap_type": "indirect", "valence_top_at": "zone-boundary point k = (0.5, 0, 0)", "conduction_bottom_at": "zone-boundary point k = (0.5, 0.5, −0.5)", "least_direct_gap_eV": 1.85, "least_direct_gap_at": "zone-boundary point k = (0.5, 0, 0)", "band_gap_with_spin_orbit_eV": 1.6, "least_direct_gap_with_spin_orbit_eV": 1.83}, "structure": {"cell": {"a": 6.396, "b": 6.327, "c": 6.439, "beta": 113.39}, "sites": [["Ru", "4e", 0.215, 0.009, 0.2056], ["As", "4e", 0.1462, 0.1436, 0.8309], ["Te", "4e", 0.344, 0.6247, 0.134]], "relaxed_in": "r²SCAN", "starting_structure": "a calculated one from the Materials Project"}, "ground_state": {"method": "r²SCAN", "program": "dft", "energy_above_hull_meV_per_atom": 0, "band_gap_eV": 1.08, "band_gap_with_spin_orbit_eV": 1.04, "magnetic_order": "none"}, "notes_on_the_results": {"on_the_method": {"known_error": "In our tests on 13 compounds of Ru, Rh or Os without moments, to which it gave under 2.3 eV, HSE06's gap was always wider than the measured one, by 0.35 eV on average."}}, "run_times": {"this_property": ["HSE06 single point with band energies, 2 runs (12 atoms): 18 s (20 k-points, bands at 2 k-points) and 39 s (72 k-points, bands at 6 k-points) on 16 vCPUs (AMD EPYC).", "HSE06+SOC single point with band energies (12 atoms, 20 k-points, bands at 2 k-points): 93 s on 32 vCPUs (AMD EPYC).", "Together these used 65 vCPU-minutes."]}}